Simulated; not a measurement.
{"formula": "Sr2EuCu2NbO8", "space_group": "I4/mcm", "property": "Bader charges", "method": {"name": "r²SCAN+U (U = 3 eV on Cu), with Bader's analysis of the density", "program": "our DFT code", "known_error": "In our tests on over 100 crystals, our DFT code's and VASP's mean charges of an element differed by 0.01 e in the median, and by about 0.3 e at most, in perchlorates, where our DFT code's match a calculation with all the electrons."}, "notes": ["Sites are numbered by element in the order of the structure's list, and are given only where an element's atoms differ by 0.05 e or more.", "A Bader charge is not an oxidation state: in a salt it's usually smaller, and in an alloy it also counts how the atoms share the space.", "Our own script averages the atoms' charges, and gives any maximum of the density on a bond between two like atoms of a non-metal or metalloid to those atoms.", "The remaining notes are on the crystal's structure and ground state.", "r²SCAN puts Eu's filled 4f levels too high, which narrows the gap of a compound of divalent Eu or closes it, and its volume can be 5% too small. It also binds trivalent Eu too weakly, by about 0.6 eV for each Eu atom beyond its usual error, in our test against measurement.", "Beside the open 4f shell of trivalent Ce, Eu or Yb, the gap in r²SCAN+U usually opens at the 4f levels, and was 4 to 8 times too narrow in our tests on five oxides.", "r²SCAN+U can choose the wrong magnetic order, or give one to a crystal that really has none."], "caution": "The crystal's structure or ground state is in some doubt; see the notes after the results.", "values": {"mean_charges_e": {"Sr": 1.64, "Eu": 2.04, "Cu": 1.12, "Nb": 2.86, "O": -1.3}, "charges_of_unlike_sites_e": {"O1": -1.34, "O2": -1.3, "O3": -1.28}, "mean_basin_volumes_Å3": {"Sr": 16.2, "Eu": 14.2, "Cu": 9.5, "Nb": 8.8, "O": 12.5}}, "structure": {"cell": {"a": 5.472, "c": 23.33}, "sites": [["Sr", "8g", 0, 0.5, 0.0999], ["Eu", "4b", 0, 0.5, 0.25], ["Cu", "8f", 0, 0, 0.179], ["Nb", "4c", 0, 0, 0], ["O", "8f", 0, 0, 0.0835], ["O", "8h", 0.184, 0.684, 0], ["O", "16l", 0.2484, 0.7484, 0.3141]], "relaxed_in": "r²SCAN+U (U = 3 eV on Cu)", "starting_structure": "a calculated one from the Materials Project"}, "ground_state": {"method": "r²SCAN+U", "program": "our DFT code", "energy_above_hull_meV_per_atom": 0, "magnetic_order": "antiferromagnetic"}, "notes_on_the_results": {"notes": ["The remaining notes are on the crystal's structure and ground state.", "Its Eu has a moment of about 6 μB, which marks it as trivalent, or nearly so. The real trivalent ion has no moment in its ground state, since its orbital moment, which is left out here, cancels its spin. r²SCAN+U also puts its one empty majority-spin 4f level at or just above the Fermi level, which closes any real gap or makes it far too narrow."]}, "run_times": {"this_property": ["Our DFT code, r²SCAN+U single point with Bader charges (28 atoms, 147 k-points, spin-polarised): 2.1 min on 16 vCPUs (AMD EPYC)."]}}